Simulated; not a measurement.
{"formula": "CaCd2F6", "space_group": "P4_2/mnm", "property": "band gap", "method": {"name": "HSE06, without phonons or spin–orbit coupling, but for the values that name the coupling", "program": "dft"}, "notes": ["HSE06's band edges were sought on its k-mesh, at points where the ground state's bands lie at or near their edges, and where its own levels pointed to a narrower gap. So a place that symmetry doesn't fix is usually taken from those bands, and is only rough.", "Coordinates of k are in the reciprocal axes of the conventional cell."], "structure": {"cell": {"a": 5.125, "c": 10.593}, "sites": [["Ca", "2a", 0, 0, 0], ["Cd", "4e", 0, 0, 0.3332], ["F", "4f", 0.3086, 0.3086, 0], ["F", "8j", 0.3058, 0.3058, 0.3324]], "relaxed_in": "r²SCAN", "starting_structure": "a calculated one from the Alexandria database"}, "values": {"band_gap_eV": 5.97, "gap_type": "indirect", "valence_top_at": "near k = (0.24, 0.24, 0)", "conduction_bottom_at": "Γ", "least_direct_gap_eV": 6.28, "least_direct_gap_at": "near k = (0.04, 0.04, 0)", "band_gap_with_spin_orbit_eV": 5.96}, "ground_state": {"method": "r²SCAN", "program": "dft", "energy_above_hull_meV_per_atom": 60, "band_gap_eV": 4.58, "magnetic_order": "none"}, "notes_on_the_results": {"notes": ["The gap with spin–orbit coupling is HSE06's, less the 0.01 eV that the coupling takes from the gap in r²SCAN on this structure."], "on_the_method": {"known_error": "In our tests on ten ionic halides to which it gave 4 to 6 eV, HSE06 was 1.1 to 2.6 eV narrower than the measured band gap."}}, "run_times": {"this_property": ["HSE06 single point with band energies (18 atoms, 18 k-points, bands at 6 k-points): 8 s on 16 vCPUs (AMD EPYC).", "r²SCAN+SOC single point with band energies (18 atoms, 75 k-points, with a search for the band edges over many further k-points): 28 s on 16 vCPUs (Intel Xeon).", "Together these used 9.6 vCPU-minutes.", "Of these, the runs added for a study of the band edges with spin–orbit coupling (methods run: r²SCAN+SOC) used 7.5 vCPU-minutes.", "A calculation may also rest on runs that weren't added for it."]}}